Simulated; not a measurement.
{"formula": "Ba2SrTaO6", "space_group": "P2_1/c", "property": "orbital make-up of the electronic states", "method": {"name": "r²SCAN, with Löwdin's projections of the states", "program": "our DFT code", "known_error": "In our tests on 61 crystals, our DFT code and VASP agreed within 0.05 eV on a centre and 1 point on a share nine times in ten, but another choice of orbitals often changes a share by 10 to 60% of itself, and typically moves a centre by 0.1 eV, or by 0.3 for an early metal's d and 0.7 for a metal's p."}, "notes": ["Our DFT code projects the states on free atoms' orbitals, made orthogonal by Löwdin's method, and our own script averages over energy, so counts and shares are approximate.", "A shell's centre is the mean energy of the middle 80% of its filled states, over all its element's atoms, and its marks are the means around their 10% and 90% points. Its count includes its share of the bonds, so a formally empty shell has one too.", "What a shell has below the lowest energy that is counted, as in the 2s bands of N, O and F, is left out, so its count can be short.", "Energies are from the Fermi level, and states are counted down to −12 eV, or −17 for Ba 5p. A shell may have gaps between its marks, so its centre is a mean and needn't be a level. Weight in a distant band can pull a mark far out, and the centre too.", "Densities of states are of both spins, and are converged to about 5%, except beside narrow peaks and in dips. Those at the Fermi level are averaged over about 0.1 eV, so beside a steep edge they take in its tail.", "The rest of the states lies in shells that aren't named, such as most elements' outer s, or in no orbital, as between the atoms. Most metals' empty p shells aren't projected on, so their neighbours' counts and shares take in part of that weight.", "The empty d shells of Ba and Sr are projected on for the shares, and not for the counts.", "The d shells of Ba and Sr are wide enough to take in part of the neighbours' states, so their weight at the Fermi level can be too high.", "These states are calculated without spin–orbit coupling, which would split Ba 5p and Ta 5d.", "The remaining notes are on the crystal's structure and ground state.", "r²SCAN can give a metal moments that are too large, or that the real one lacks, and can choose the wrong order."], "caution": "The crystal's structure or ground state is in some doubt; see the notes after the results.", "values": {"filled_shells": {"Ba 5p": {"electrons_per_atom": 5.9, "centre_eV": -10.56, "lower_mark_eV": -10.7, "upper_mark_eV": -10.0}, "Ta 5d": {"electrons_per_atom": 2.4, "centre_eV": -2.96, "lower_mark_eV": -3.4, "upper_mark_eV": -2.5}, "O 2p": {"electrons_per_atom": 5.1, "centre_eV": -1.54, "lower_mark_eV": -3.2, "upper_mark_eV": -0.3}}, "states_at_the_fermi_level_per_eV_per_atom": 0.42, "mean_states_per_eV_per_atom_in_ranges_from_the_fermi_level": {"−1.5 to 0 eV": 1.17, "−0.3 to 0 eV": 0.79, "0 to 0.3 eV": 0.33, "0 to 1.5 eV": 0.067}, "shares_at_the_fermi_level_percent": {"O 2p": 94, "Ba 5d": 2, "Sr 4d": 1, "the rest": 3}, "states_at_the_fermi_level_per_eV_per_atom_of_its_element": {"Ba 5d": 0.052, "Sr 4d": 0.033, "Ta 5d": 0.01, "O 2p": 0.66}}, "structure": {"cell": {"a": 6.133, "b": 6.183, "c": 10.583, "beta": 125.06}, "sites": [["Ba", "4e", 0.2586, 0.031, 0.7492], ["Sr", "2a", 0, 0, 0], ["Ta", "2d", 0.5, 0, 0.5], ["O", "4e", 0.1999, 0.0236, 0.2777], ["O", "4e", 0.2851, 0.6949, 0.0382], ["O", "4e", 0.355, 0.2462, 0.0459]], "relaxed_in": "r²SCAN", "starting_structure": "a calculated one from the Alexandria database"}, "ground_state": {"method": "r²SCAN", "program": "our DFT code", "energy_above_hull_meV_per_atom": 77, "magnetic_order": "ferromagnetic", "kind_of_order_is_decided_in_this_method": false}, "notes_on_the_results": {"notes": ["Within 1.5 eV of the Fermi level the density of states, per eV and atom and averaged over about 0.1 eV, is highest (1.74) at −0.40 eV. It stays above half of that from −1.23 to −0.18 eV. Within 1.5 eV of the Fermi level it is lowest (0.000) at the upper end of that range.", "The remaining notes are on the crystal's structure and ground state.", "The magnetic order is undecided, since the lowest states are too close to rank with confidence.", "The crystal's carriers and moments are those of holes in its anions' p bands. A functional without exact exchange spreads such holes too far, and so can a hybrid on the same symmetric structure. A real crystal would probably trap them, on single anions or in bonds between two, and not be a magnetic metal."]}, "run_times": {"this_property": ["Our DFT code, r²SCAN single point with density of states, 2 runs (20 atoms, 144 k-points, 968-point k-mesh for the density of states, spin-polarised): 2.7 to 3.1 min each on 16 vCPUs (AMD EPYC).", "Of these, the runs added for the analysis of the shells (methods run: r²SCAN) used 43 vCPU-minutes.", "Of these, the runs added for the analysis of the Fermi level (methods run: r²SCAN) used 50 vCPU-minutes.", "A calculation may also rest on runs that weren't added for it."]}}